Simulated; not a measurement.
{"formula": "Mg2Ir2Ge3", "space_group": "C2/m", "property": "electric field gradients and quadrupole couplings", "method": {"name": "r²SCAN", "program": "dft", "known_error": "These runs use's own PAW data, which differ from the ground state's."}, "notes": ["The gradients are for atoms at rest. Vzz is the tensor's principal value of largest size. A coupling is the size of eQVzz/h, for the isotope's tabulated quadrupole moment Q (Stone, IAEA, INDC(NDS)-0833, 2021). A site's number counts its element's sites in the structure's order.", "Spin–orbit coupling is left out, which can move the gradients at and beside Ir. In our tests it moved some heavy elements' by next to nothing, and Bi's in Bi₂Se₃ by over half."], "caution": "Some of these results are doubtful; see the notes after them.", "structure": {"cell": {"a": 9.467, "b": 3.945, "c": 6.848, "beta": 113.05}, "sites": [["Mg", "4i", 0.3344, 0, 0.1878], ["Ir", "4i", 0.3708, 0, 0.7835], ["Ge", "2a", 0, 0, 0], ["Ge", "4i", 0.1254, 0, 0.4616]], "relaxed_in": "r²SCAN", "starting_structure": "a calculated one from the Alexandria database"}, "values": {"sites": {"Mg": {"Vzz_1e21_V_per_m2": -1.94, "asymmetry": 0.68, "isotope": "25Mg", "quadrupole_coupling_size_MHz": 9.35, "highest_NQR_line_MHz": 2.61}, "Ir": {"Vzz_1e21_V_per_m2": -5.62, "asymmetry": 0.02, "Vzz_axis": "at 57° to its shortest bond (to Ge)", "isotope": "191Ir", "quadrupole_coupling_size_MHz": 111, "highest_NQR_line_MHz": 55.4}, "Ge1": {"Vzz_1e21_V_per_m2": 19.0, "asymmetry": 0.98, "isotope": "73Ge", "quadrupole_coupling_size_MHz": 90.1, "highest_NQR_line_MHz": 13.8}, "Ge2": {"Vzz_1e21_V_per_m2": 7.5, "asymmetry": 0.8, "isotope": "73Ge", "quadrupole_coupling_size_MHz": 35.6, "highest_NQR_line_MHz": 5.61}}}, "ground_state": {"method": "r²SCAN", "program": "dft", "energy_above_hull_meV_per_atom": 59, "magnetic_order": "none"}, "notes_on_the_results": {"notes": ["By Löwdin's projections in the DFT code, Ir's d orbitals hold 8.31 electrons, and dxy + dx²−y² − (dxz + dyz)/2 − dz² is −0.01, with z along the axis of Vzz. These counts move charge from anions to cations, so they compare only between sites with like neighbours, and to about 0.03 electron. A positive imbalance makes Vzz more positive, but uneven p orbitals, which aren't counted, often outweigh it.", "The gradient at Ir is less sure than the known error says.", "At Mg, Ge1 and Ge2, a coarser mesh of k-points may change the gradient by up to a quarter, or by 0.04 × 10²¹ V/m² where it is small.", "Where the asymmetry is near 1, Vzz's sign and axis say little."]}, "run_times": {"this_property": ["r²SCAN single point with electric field gradients (7 atoms, 3,600 k-points): 29 s on 16 vCPUs (Intel Xeon).", "r²SCAN single point with electric field gradients on a coarser k-mesh as a check (7 atoms, 1,680 k-points): 2.3 min on 4 vCPUs (Intel Xeon).", "r²SCAN single point (7 atoms, 810 k-points): 13 s on 16 vCPUs (AMD EPYC).", "Together these used 20 vCPU-minutes."]}}